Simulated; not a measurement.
{"formula": "Ca2Pt3Ga5", "space_group": "Ibam", "property": "optical response and colour of a metal", "method": {"name": "r²SCAN", "program": "dft", "known_error": "In our tests on 21 metals, its reflectance near 633 nm missed the measured one by 4 percentage points in the median, but by 19 to 28 in copper, TiN and AuAl₂, and in an earlier test by 38 in VN."}, "notes": ["The spectrum is that of independent particles, without local fields or spin–orbit coupling. The free electrons' damping isn't calculated, but taken as 0.1 eV. The transitions between bands are smeared by 0.1 eV, and their lifetimes, which would smooth peaks and dips, are left out.", "A reflectance is a flat surface's at normal incidence, and the colour is that of its mirror reflection in daylight. They and ε are means over polarisations. The film is free-standing and has that mean ε, and the sunlight is AM1.5G. The sphere is far smaller than the wavelength, and a value for a range is a mean over photon energy.", "The lowest plasmon is taken as the first energy at which ε₁ rises through zero with an ε₂ under 2, or under 5 if that zero is sharp. The strongest peak of energy loss can lie far higher. Over 8 eV ε₁ often grazes zero, so the plasmon can be many eV wide, and another zero could have counted. Its energy hasn't been tested against measurement."], "caution": "The crystal's structure or ground state is in some doubt; see the notes after the results.", "values": {"unscreened_plasma_energy_of_free_electrons_eV": 3.1, "least_unscreened_plasma_energy_over_polarisations_eV": 2.54, "polarisation_of_plasmon_and_onset": "along c", "lowest_plasmon_eV": 13.62, "interband_onset_eV": null, "reflectance_percent": {"450 nm": 44, "550 nm": 52, "633 nm": 56, "650 nm": 57}, "permittivity_at_633_nm": {"ε1": -4.8, "ε2": 16}, "interband_ε2": {"0.5 eV": 75, "0.75 eV": 42, "1 eV": 38, "1.25 eV": 32, "1.5 eV": 24, "2 eV": 15, "3 eV": 11, "5 eV": 8.5}, "plasmonic_quality_−ε1/ε2_at_633_nm": 0.3, "colour_CIELAB": {"L*": 77, "a*": 2, "b*": 8, "C*": 8}, "sunlight_absorbed_by_an_opaque_piece_percent": 42, "daylight_through_a_10_nm_film_percent": 33, "width_of_hyperbolic_range_eV": 0.0, "absorption_of_a_small_sphere_in_water_um2_per_um3": {"400 to 700 nm": 21, "700 to 1350 nm": 5.4}, "mean_interband_ε2_from_800_to_2500_nm": 39}, "structure": {"cell": {"a": 10.166, "b": 12.686, "c": 5.759}, "sites": [["Ca", "8j", 0.2263, 0.3601, 0], ["Pt", "4a", 0, 0, 0.25], ["Pt", "8j", 0.0976, 0.645, 0], ["Ga", "4b", 0.5, 0, 0.25], ["Ga", "8g", 0, 0.2101, 0.25], ["Ga", "8j", 0.1688, 0.0953, 0]], "relaxed_in": "r²SCAN", "starting_structure": "a guess, made by putting other elements into another crystal's structure, and relaxing or resizing it with learned potentials"}, "ground_state": {"method": "r²SCAN", "program": "dft", "energy_above_hull_meV_per_atom": 0, "magnetic_order": "none"}, "notes_on_the_results": {"notes": ["The free electrons' plasma energy is 3.10 eV (2.5 along a, 3.1 along b and 3.6 along c). The plasmon is given for light polarised along c, where the crystal conducts best. That polarisation's ε₁ first rises through zero at 2.28 eV, but with an ε₂ of 11 that is too damped to count as a plasmon. The lowest zero that is sharp, or has little loss, is the plasmon at 13.62 eV.", "For light polarised along c, the ε₂ of the transitions between bands is already over 1 at 0.3 eV, the lowest energy that is looked at, so no onset is given. A clear window, in which it stays under 1 just above the plasmon, is looked for only where the plasmon lies under 5 eV.", "At 633 nm, by axis, ε is −7.6 + 18i along a, −4.9 + 15i along b and −1.8 + 14i along c. Depending on the polarisation, it reflects 62% along a, 57% along b and 51% along c, a contrast of 11 points.", "The absorption of a small sphere of it in water has no strong, clear peak between 0.5 and 5 eV, but rises to 60 μm² per μm³ by 5 eV. The sphere's plasmon needs ε₁ near −3.5 and a small ε₂.", "From 3.26 eV to 4.62 eV, ε₁ is negative for one polarisation and positive for another, and that is the widest of several such stretches. But to count as hyperbolic it has to be larger in size than ε₂ in both, and no such range is 0.05 eV wide. Within that stretch it comes nearest at 3.90 eV, where ε is 1.4 + 8.4i along a, 1.2 + 9.9i along b and −1.5 + 9.2i along c.", "The remaining notes are on the crystal's structure and ground state.", "Learned potentials relaxed some other structures of this formula and put them higher, and DFT didn't calculate them, so one may still be lower."]}, "run_times": {"this_property": ["r²SCAN single point with independent-particle optics (20 atoms, 192 k-points, 96-point k-mesh for the optics, 299 bands, k·p interpolation between the k-points): 2.0 min on 16 vCPUs (Intel Xeon)."]}}